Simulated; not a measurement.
{"formula": "BaSiO3", "space_group": "C2/c", "property": "Bader charges", "method": {"name": "r²SCAN, with Bader's analysis of the density", "program": "our DFT code", "known_error": "In our tests on over 100 crystals, our DFT code's and VASP's mean charges of an element differed by 0.01 e in the median, and by about 0.3 e at most, in perchlorates, where our DFT code's match a calculation with all the electrons."}, "notes": ["Sites are numbered by element in the order of the structure's list, and are given only where an element's atoms differ by 0.05 e or more.", "A Bader charge is not an oxidation state: in a salt it's usually smaller, and in an alloy it also counts how the atoms share the space.", "Our own script averages the atoms' charges, and gives any maximum of the density on a bond between two like atoms of a non-metal or metalloid to those atoms.", "The remaining notes are on the crystal's structure and ground state.", "The gap in r²SCAN is typically 20 to 30% too narrow, by our tests."], "structure": {"cell": {"a": 7.499, "b": 13.004, "c": 21.064, "beta": 90.51}, "sites": [["Ba", "4a", 0, 0, 0], ["Ba", "4e", 0, 0.0074, 0.25], ["Ba", "4e", 0, 0.3308, 0.25], ["Ba", "4e", 0, 0.6567, 0.25], ["Ba", "8f", 0.0136, 0.3371, 0.5004], ["Si", "8f", 0.0734, 0.1682, 0.6267], ["Si", "8f", 0.2139, 0.2122, 0.1233], ["Si", "8f", 0.2143, 0.4511, 0.125], ["O", "8f", 0.0646, 0.0666, 0.874], ["O", "8f", 0.0646, 0.2697, 0.8749], ["O", "8f", 0.1304, 0.3319, 0.124], ["O", "8f", 0.1618, 0.1607, 0.1896], ["O", "8f", 0.1631, 0.1619, 0.0565], ["O", "8f", 0.1621, 0.4981, 0.6912], ["O", "8f", 0.1639, 0.4967, 0.5586], ["O", "8f", 0.1761, 0.1673, 0.5605], ["O", "8f", 0.175, 0.1689, 0.6936]], "relaxed_in": "r²SCAN", "starting_structure": "a calculated one from the Alexandria database"}, "values": {"mean_charges_e": {"Ba": 1.66, "Si": 3.3, "O": -1.65}, "charges_of_unlike_sites_e": {"O1": -1.7, "O2": -1.7, "O3": -1.7, "O4": -1.63, "O5": -1.63, "O6": -1.63, "O7": -1.63, "O8": -1.63, "O9": -1.63}, "mean_basin_volumes_Å3": {"Ba": 25.0, "Si": 2.9, "O": 18.4}}, "ground_state": {"method": "r²SCAN", "program": "our DFT code", "energy_above_hull_meV_per_atom": 0, "magnetic_order": "none"}, "notes_on_the_results": {"notes": ["The basins leave out 3% of the cell, where the density is under 0.001 electrons per bohr³."]}, "run_times": {"this_property": ["Our DFT code, r²SCAN single point with Bader charges (60 atoms, 48 k-points): 41 s on 16 vCPUs (AMD EPYC)."]}}